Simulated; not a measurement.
{"formula": "C11H9F3N2O3", "space_group": "P-1", "property": "Bader charges", "method": {"name": "r²SCAN+rVV10, with Bader's analysis of the density", "program": "our DFT code", "known_error": "In our tests on over 100 crystals, our DFT code's and VASP's mean charges of an element differed by 0.01 e in the median, and by about 0.3 e at most, in perchlorates, where our DFT code's match a calculation with all the electrons."}, "notes": ["Sites are numbered by element in the order of the structure's list, and are given only where an element's atoms differ by 0.05 e or more.", "A Bader charge is not an oxidation state: in a salt it's usually smaller, and in an alloy it also counts how the atoms share the space.", "Our own script averages the atoms' charges, and gives any maximum of the density on a bond between two like atoms of a non-metal or metalloid to those atoms.", "The remaining notes are on the crystal's structure and ground state.", "In a crystal of molecules, the gap in r²SCAN+rVV10 was typically 35 to 45% narrower than by G₀W₀ in our tests."], "structure": {"cell": {"a": 5.456, "b": 7.6, "c": 14.86, "alpha": 100.77, "beta": 93.36, "gamma": 114.59}, "sites": [["C", "2i", -0.0133, 0.2172, 0.3096], ["C", "2i", 0.0196, 0.5989, 0.8157], ["C", "2i", 0.0798, 0.8251, 0.6057], ["C", "2i", 0.0958, 0.6562, 0.7268], ["C", "2i", 0.2304, 0.739, 0.5589], ["C", "2i", 0.2278, 0.7527, 0.1641], ["C", "2i", 0.2477, 0.5726, 0.6782], ["C", "2i", 0.262, 0.5846, 0.1953], ["C", "2i", 0.2686, 0.3312, 0.098], ["C", "2i", 0.3166, 0.6139, 0.5941], ["C", "2i", 0.3421, 0.1988, 0.0307], ["H", "2i", 0.0167, 0.9224, 0.5764], ["H", "2i", 0.1007, 0.1497, 0.2714], ["H", "2i", 0.181, 0.5729, 0.8492], ["H", "2i", 0.2013, 0.1423, 0.9658], ["H", "2i", 0.3103, 0.4737, 0.7066], ["H", "2i", 0.3292, 0.071, 0.0571], ["H", "2i", 0.363, 0.6448, 0.2674], ["H", "2i", 0.4345, 0.5497, 0.5567], ["H", "2i", 0.4532, 0.7192, 0.9834], ["O", "2i", 0.0146, 0.2471, 0.1208], ["O", "2i", 0.2153, 0.883, 0.4361], ["O", "2i", 0.433, 0.7007, 0.4292], ["N", "2i", 0.2975, 0.7773, 0.4689], ["N", "2i", 0.4207, 0.514, 0.136], ["F", "2i", 0.0757, 0.8168, 0.2168], ["F", "2i", 0.1016, 0.6955, 0.0755], ["F", "2i", 0.4681, 0.9096, 0.169]], "relaxed_in": "r²SCAN+rVV10", "starting_structure": "a measured one from the Crystallography Open Database"}, "values": {"mean_charges_e": {"C": 0.38, "H": 0.09, "O": -0.71, "N": -0.43, "F": -0.68}, "charges_of_unlike_sites_e": {"C1": 0.0, "C2": 0.45, "C3": 0.01, "C4": -0.02, "C5": 0.22, "C6": 1.84, "C7": -0.01, "C8": 0.37, "C9": 1.29, "C10": 0.01, "C11": 0.0, "H1": 0.14, "H2": 0.09, "H3": 0.09, "H4": 0.09, "H5": 0.08, "H6": 0.06, "H7": 0.1, "H8": 0.12, "H9": 0.07, "O1": -1.12, "O2": -0.49, "O3": -0.51, "N1": 0.36, "N2": -1.22}, "mean_basin_volumes_Å3": {"C": 8.8, "H": 5.9, "O": 15.8, "N": 11.5, "F": 15.3}}, "ground_state": {"method": "r²SCAN+rVV10", "program": "our DFT code", "energy_above_hull_meV_per_atom": 389, "magnetic_order": "none"}, "notes_on_the_results": {"notes": ["The remaining notes are on the crystal's structure and ground state.", "Its volume ends 10% smaller than in the measured structure from which it began. The calculation leaves out thermal and zero-point expansion."]}, "run_times": {"this_property": ["Our DFT code, r²SCAN+rVV10 single point with Bader charges (56 atoms, 96 k-points): 41 s on 16 vCPUs (AMD EPYC)."]}}